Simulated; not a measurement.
{"formula": "Y2NiPt", "space_group": "Pmc2_1", "property": "electric field gradients and quadrupole couplings", "method": {"name": "r²SCAN", "program": "our DFT code", "known_error": "These runs use's own PAW data, which differ from the ground state's."}, "notes": ["The gradients are for atoms at rest. Vzz is the tensor's principal value of largest size. A coupling is the size of eQVzz/h, for the isotope's tabulated quadrupole moment Q (Stone, IAEA, INDC(NDS)-0833, 2021). A site's number counts its element's sites in the structure's order.", "Spin–orbit coupling is left out, which can move the gradients at and beside Pt. In our tests it moved some heavy elements' by next to nothing, and Bi's in Bi₂Se₃ by over half.", "We haven't compared a gradient at Pt with measurement, so the known error doesn't cover it."], "caution": "Some of these results are doubtful; see the notes after them.", "structure": {"cell": {"a": 4.292, "b": 5.501, "c": 7.177}, "sites": [["Y", "2a", 0, 0.1186, 0], ["Y", "2b", 0.5, 0.3837, 0.3605], ["Ni", "2a", 0, 0.3872, 0.6391], ["Pt", "2b", 0.5, 0.1191, 0.7178]], "relaxed_in": "r²SCAN", "starting_structure": "a calculated one from the Open Quantum Materials Database"}, "values": {"sites": {"Y1": {"Vzz_1e21_V_per_m2": 4.69, "asymmetry": 0.76}, "Y2": {"Vzz_1e21_V_per_m2": -5.32, "asymmetry": 0.04}, "Ni": {"Vzz_1e21_V_per_m2": -2.85, "asymmetry": 0.94, "isotope": "61Ni", "quadrupole_coupling_size_MHz": 11.2, "highest_NQR_line_MHz": 6.34}, "Pt": {"Vzz_1e21_V_per_m2": 18.7, "asymmetry": 0.87, "Vzz_axis": "at 89° to its shortest bond (to Ni)"}}}, "ground_state": {"method": "r²SCAN", "program": "our DFT code", "energy_above_hull_meV_per_atom": 0, "magnetic_order": "none"}, "notes_on_the_results": {"notes": ["By Löwdin's projections in our DFT code, Pt's d orbitals hold 9.06 electrons, and dxy + dx²−y² − (dxz + dyz)/2 − dz² is −0.03, with z along the axis of Vzz. These counts move charge from anions to cations, so they compare only between sites with like neighbours, and to about 0.03 electron. A positive imbalance makes Vzz more positive, but uneven p orbitals, which aren't counted, often outweigh it.", "The gradient at Pt is what is left of large parts that cancel.", "The gradient at Ni is less sure than the known error says. In our repeats of gradients over 0.3 × 10²¹ V/m² that passed our other checks, our DFT code's and VASP's sizes differed by over a quarter at 17 of 48 sites of Ni, against 4% of the sites of most other elements.", "At Y1, Y2 and Ni, a coarser mesh of k-points may change the gradient by up to a quarter, or by 0.04 × 10²¹ V/m² where it is small.", "Where the asymmetry is near 1, Vzz's sign and axis say little."]}, "run_times": {"this_property": ["Our DFT code, r²SCAN single point with electric field gradients (8 atoms, 2,288 k-points): 1.9 min on 4 vCPUs (Intel Xeon).", "Our DFT code, r²SCAN single point with electric field gradients on a coarser k-mesh as a check (8 atoms, 1,134 k-points): 2.8 min on 4 vCPUs (Intel Xeon).", "Our DFT code, r²SCAN single point (8 atoms, 504 k-points): 84 s on 4 vCPUs (Intel Xeon).", "Together these used 24 vCPU-minutes."]}}